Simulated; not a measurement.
{"formula": "HfSi2", "space_group": "Cmcm", "property": "Seebeck coefficient against doping and temperature", "of": {"carriers": "holes"}, "method": {"name": "Boltzmann equation at a constant relaxation time, on HSE06's bands with spin–orbit coupling, as our own script fitted them to its levels and r²SCAN's", "program": "The DFT code and BoltzTraP2 26.3.1", "known_error": "In our tests on five undoped semimetals at 300 K, it had the wrong sign in two, and missed the measured coefficients by 8 to 79 μV/K, while it gave another, Fe₂VAl, a false gap of about 1 eV. In later tests with the DFT code on ScAs and WSi₂, whose bands overlap by over 1 eV, it had the right signs, and missed their small coefficients by up to 7 μV/K. Our only test on a doped crystal whose bands overlap by over 0.1 eV in r²SCAN was Cu₃SbSe₄, which is really a semiconductor, and there it missed measured coefficients by up to 370 μV/K."}, "notes": ["Each mass is that of one parabolic band with as many holes and the same conductivity or Seebeck coefficient. Those are of the holes alone, and count the undoped crystal's own among them. The Seebeck mass is null where no such band was found.", "The values without an axis are for grains of all orientations side by side.", "While one sign of carrier conducts, the coefficient depends on how the relaxation time changes with energy, and not on its length. The second set of values has scattering in proportion to the density of states, which in doped crystals missed measurements by more, nearly always falling short, and sometimes had the wrong sign. Among undoped semimetals it had the measured sign in CoSi, NbP, NbAs, TaAs and ScAs, but on r²SCAN's bands not in Fe₂VAl.", "Doping only moves the Fermi level in the static crystal's bands, which is crude at 10²¹ per cm³. Phonon drag and polarons are left out, and whether the crystal can be so doped or so heated isn't calculated."], "caution": "Some of these results are doubtful; see the notes after them.", "structure": {"cell": {"a": 3.655, "b": 14.587, "c": 3.642}, "sites": [["Hf", "4c", 0, 0.1058, 0.25], ["Si", "4c", 0, 0.4468, 0.25], ["Si", "4c", 0, 0.7498, 0.25]], "relaxed_in": "r²SCAN", "starting_structure": "a measured one from the Crystallography Open Database"}, "values": {"seebeck_coefficient_microvolt_per_K": null}, "ground_state": {"method": "r²SCAN", "program": "dft", "energy_above_hull_meV_per_atom": 10, "magnetic_order": "none"}, "notes_on_the_results": {"notes": ["The fit to HSE06's levels misses by more than our check allows. The interpolation misses further points by about 33 meV, which is more than our check allows. So the figures are only a guide, and aren't counted as this crystal's values.", "The bands are r²SCAN's, corrected by a fit to HSE06's own levels at 103 k-points. Near the edges the fit misses a point that is left out of it by about 52 meV, on average.", "The bands have an overlap of 1.33 eV, against an overlap of 1.18 eV in r²SCAN with spin–orbit coupling. A narrow gap or an overlap can change much with the method, and these results with it.", "Within 0.3 eV of their top, the valence bands have maxima at a point near k = (0.08, 0.99, 0) (2 valleys). Here k is in the reciprocal axes of the conventional cell. Valleys with a barrier of under 15 meV between them count as one.", "BoltzTraP2 interpolated the bands from 812 k-points that symmetry leaves distinct, and misses further points in and around the overlap by about 33 meV.", "If the real crystal has a gap, even HSE06 may leave it too narrow or closed, since the structure was relaxed without one, which can move the bonds that set it.", "The undoped crystal's own electrons and holes change the coefficient by 10 μV/K or more up to 10²¹ per cm³ at 300 K, up to 10²¹ at 600 K and up to 10²¹ at 900 K, and the second set's often at heavier doping and lower temperature too. Those values, of which some even have their sign reversed, hang on the overlap, and on giving electrons and holes the same relaxation time.", "The undoped values hang on the overlap, and the coefficient above all on the assumption that electrons and holes have the same relaxation time. At 300, 600 and 900 K the two sets disagree even in its sign, so the bands alone don't settle it.", "No doping that was calculated gives the coefficient the carriers' own sign, so they have no power factor."]}, "run_times": {"this_property": ["r²SCAN+SOC single point with band energies, 11 runs (6 atoms, 512 k-points): from 6 s (bands at 26 k-points) to 18 s (bands at 106 k-points) on 16 vCPUs (AMD EPYC), summing to 2.4 min.", "Gaussian-process model of a hybrid's correction to the bands, 5 runs: 1 to 2 s each on 4 vCPUs, summing to 6 s.", "HSE06+SOC single point with band energies, 4 runs (6 atoms, 60 k-points, light settings): from 4.5 min to 6.4 min (both of those: bands at 20 k-points) on 16 vCPUs, summing to 21 min.", "BoltzTraP2, band interpolation and Boltzmann transport (6 atoms, 8 bands, 812 irreducible k-points): 37 s on 4 vCPUs (Intel Xeon).", "BoltzTraP2, band interpolation and search for valleys (6 atoms, 8 bands, 812 irreducible k-points): 32 s on 4 vCPUs (Intel Xeon).", "Together these used 6.4 vCPU-hours."]}}